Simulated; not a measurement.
{"formula": "BaSi7N10", "space_group": "Pc", "property": "surface energy and band edges", "of": {"face": "(1 0 -1)", "terminations": ["half a plane of Si, with N at 0.16 Å beneath it as cut", "half a plane of Si, with N at 0.42 Å beneath it as cut"]}, "method": {"name": "r²SCAN on a slab, with HSE06 for the band edges that are marked so", "program": "dft", "known_error": "In our tests on ten faces, ionisation energies were on average 0.4 eV off in HSE06 and 0.8 in r²SCAN, and up to 1.1 and 1.7 too low (MgO), and seven faces' affinities 0.3 and 0.4 eV off on average, and up to 0.9 and 1.2; the surface energy is untested."}, "notes": ["The band edges given are the crystal's own.", "Broken Si–N bonds may be left dangling, and a face that rebonds can have a far lower energy and other band edges.", "The surface stress is rough: in our test on one face of a metal, it went from 0.8 to 1.9 N/m with the mesh and the thickness.", "The cut leaves half of one plane on each side, and a face that ends in a whole plane can have very different values.", "The slab's two sides differ, so its energy and stress are their means, and any pair of numbers is in the order of the terminations.", "The slab is bare and stoichiometric. A learned potential (PET-OMat) chose its cut and starting positions, from which r²SCAN relaxed it, with its middle held. A reconstruction may have been missed.", "The remaining notes are on the crystal's structure and ground state.", "The gap in r²SCAN is typically 20 to 30% too narrow, by our tests."], "caution": "Some of these results are doubtful; see the notes after them.", "structure": {"cell": {"a": 6.873, "b": 6.718, "c": 9.626, "beta": 106.22}, "sites": [["Ba", "2a", 0.0003, 0.0947, 0.0009], ["Si", "2a", 0.1103, 0.3759, 0.3648], ["Si", "2a", 0.2932, 0.3655, 0.6798], ["Si", "2a", 0.4202, 0.0269, 0.3442], ["Si", "2a", 0.476, 0.3713, 0.9851], ["Si", "2a", 0.603, 0.0276, 0.6563], ["Si", "2a", 0.6635, 0.3814, 0.2888], ["Si", "2a", 0.8508, 0.3939, 0.5996], ["N", "2a", 0.0718, 0.3885, 0.5407], ["N", "2a", 0.2154, 0.159, 0.3417], ["N", "2a", 0.2559, 0.4156, 0.8487], ["N", "2a", 0.3913, 0.1324, 0.6963], ["N", "2a", 0.4616, 0.4629, 0.1487], ["N", "2a", 0.5137, 0.1171, 0.0003], ["N", "2a", 0.6379, 0.1307, 0.307], ["N", "2a", 0.6744, 0.4996, 0.9486], ["N", "2a", 0.8009, 0.1678, 0.6546], ["N", "2a", 0.881, 0.4223, 0.2352]], "relaxed_in": "r²SCAN", "starting_structure": "a calculated one from the Materials Project", "slab": {"atoms": 108, "thickness_A": 18.8, "surface_cell": {"a": 6.72, "b": 10.15, "gamma": 90.0}}}, "values": {"mean_surface_energy_J_per_m2": 2.48, "ionisation_energy_eV": [6.54, 6.15], "electron_affinity_eV": [2.06, 1.66], "ionisation_energy_hse06_eV": [7.05, 6.63], "electron_affinity_hse06_eV": [1.77, 1.35], "work_function_eV": [5.95, 5.56], "mean_tensile_surface_stress_averaged_over_directions_N_per_m": 0.1, "outer_atoms_move_out_from_slab_middle_A": [{"Si": -0.35}, {"Si": -0.07}]}, "ground_state": {"method": "r²SCAN", "program": "dft", "energy_above_hull_meV_per_atom": 0, "magnetic_order": "none"}, "notes_on_the_results": {"notes": ["The slab has no gap, because its faces have states of their own or charge passes between them. Moments or a larger reconstruction could open a gap and lower the energy.", "HSE06 was run on a mesh that is coarse for a slab with no gap, so its band edges are less sure.", "The cut breaks 10.3 Si–N (1.72 to 1.79 Å) and 7.3 Ba–N (2.88 to 3.41 Å) bonds per nm², besides 2.9 Ba–N (3.47 to 3.53 Å) contacts, for the two new faces together."]}, "run_times": {"this_property": ["The learned potential PET-OMat, first guess at the structure, which DFT may not use (36 atoms): 25 s on 4 vCPUs (AMD EPYC).", "The learned potential PET-OMat, screening and relaxations of candidate slabs, 6 runs: from 77 s (at most 128 atoms, 1 face) to 9.1 min (at most 128 atoms, 12 faces) on 16 vCPUs, summing to 23 min.", "r²SCAN single point, 24 runs: from 12 s (36 atoms, 36 k-points) to 7.0 min (108 atoms, 72 k-points, cell with vacuum) on 16 vCPUs (AMD EPYC), summing to 52 min.", "r²SCAN single point, 3 runs (36 atoms): from 40 s (3×3×3 k-mesh) to 44 s (30 k-points) on 4 vCPUs (AMD EPYC), summing to 2.1 min.", "r²SCAN relaxation in a fixed cell, 8 runs (cell with vacuum): from 33 s (72 atoms, 6 k-points, 6 steps) to 6.5 min (108 atoms, 24 k-points, 6 steps) on 16 vCPUs, summing to 17 min.", "r²SCAN single point with band energies (108 atoms, 9 k-points, bands at 17 k-points, cell with vacuum): 2.3 min on 16 vCPUs (AMD EPYC).", "r²SCAN single point with band energies, 2 runs (36 atoms, bands at 1 k-point): 26 s (12 k-points) and 38 s (18 k-points) on 4 vCPUs (AMD EPYC).", "HSE06 single point with band energies (36 atoms, 12 k-points, bands at 1 k-point): 40 s on 16 vCPUs (AMD EPYC).", "HSE06 single point, 3 runs (72 atoms, cell with vacuum): from 19 min (4 k-points) to 41 min (6 k-points) on 16 vCPUs (AMD EPYC), summing to 96 min.", "Together these used 51 vCPU-hours.", "These runs were for 7 cuts of its faces together."]}}